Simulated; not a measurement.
{"formula": "Re", "space_group": "P6_3/mmc", "property": "the elastic constants, and the bulk, shear and Young's moduli", "method": {"name": "small strains, starting from the crystal as relaxed in optB88-vdW", "program": "VASP 6.6.1", "run_in": "optB88-vdW", "as_run": ["VASP strained the relaxed crystal, in optB88-vdW."], "in_general": "The cell is strained slightly along each independent direction, its atoms are relaxed, and the elastic constants are read from the stresses, in the ground state's own method and magnetic order. The moduli are Hill's means for a dense polycrystal at 0 K. They say how a perfect crystal gives at first, and nothing of when it yields or breaks. Our DFT code, VASP or ABINIT gives the forces and stresses, and our own scripts fit the constants to them. Outside our DFT code they also relax the atoms, and they correct VASP's stress for its cutoff."}, "notes": ["VASP strained the relaxed crystal, in optB88-vdW."], "structure": {"cell": {"a": 2.78, "c": 4.48}, "sites": [["Re", "2c", "1/3", "2/3", 0.25]], "relaxed_in": "optB88-vdW", "starting_structure": "a measured one from the Crystallography Open Database"}, "values": {"bulk_modulus_in_GPa": 362, "shear_modulus_in_GPa": 170, "Young's_modulus_in_GPa": 440}, "notes_on_the_results": {"notes": ["Elastic constants in GPa (atoms relaxed under strains of about 2%, x along a and y in the plane of a and b): C₁₁ = 600, C₁₂ = 264, C₁₃ = 219, C₃₃ = 654, C₄₄ = 151.", "A polycrystal, by Hill's mean: bulk modulus 362 GPa, shear modulus 170 GPa, Young's modulus 440 GPa, Poisson's ratio 0.30."]}, "run_times": {"this_calculation": ["The learned potential PET-OMat, finite-difference Hessian to precondition DFT's relaxation, 4 runs (2 atoms): 1 to 9 s each on 4 vCPUs (AMD EPYC), summing to 20 s.", "VASP, optB88-vdW relaxation in a fixed cell for the elastic constants, 4 runs (2 atoms, 15,138 k-points): from 46 s (1 step) to 34 min (8 steps) on 16 vCPUs, summing to 54 min.", "Together these used 14 vCPU-hours."]}}